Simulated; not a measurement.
{"material": "amorphous Al₂Hf₂O₇ on InAs", "family": "amorphous insulators on silicon, germanium and other cubic channels", "design": {"channel": "InAs", "host": "Al", "guest": "Hf", "share": 0.5, "nitrogen": 0}, "what": "one periodic stack of amorphous Al₂Hf₂O₇ and InAs(001), with two interfaces", "formula": "Al30Hf30In48As40O117", "method": "A stack is periodic, with two abrupt interfaces on InAs(001), and has no native oxide, interlayer, hydrogen or fixed charge. Both of the channel's faces end in In. The insulator has just enough extra anions to take the electrons of the faces' cut bonds. The insulator was melted and quenched between the faces by the learned potential PET-MAD, with every mass set to 25 u, under restraints that keep the channel whole, its back bonds free of anions, the anions apart and the film unpolarised. Then r²SCAN relaxed it for up to about eight steps at one k-point, with the channel's inner planes held, and lined up the two sides by the potentials at their atoms. The insulator's edges are medians over 6 cells of the glass alone, which PET-MAD quenched and r²SCAN relaxed. They are from PBE0 with 1/ε∞ of exact exchange, in one snapshot of PET-MAD's zero-point and 300 K vibrations. The channel's edges are HSE06's at r²SCAN's lattice, with the valence edge raised as spin–orbit coupling raises r²SCAN's. The code is our DFT code, but for the channel's lattice and spin–orbit shift and the glass's ε∞, which are VASP's.", "check_against_measurements": {"summary": "This method failed its check, against internal photoemission from one group on 12 channels and photoemission from seven groups on silicon. Between channels, a change in the insulator's conduction edge over the channel's valence edge was 0.68 eV off (root mean square), where 0.5 was allowed and predicting no change gives 0.70. A change of insulator was 0.69 eV off for electrons, against 0.64, and 0.87 for holes, against 0.92. Without silica, both were about twice as far off as predicting no change. Against internal photoemission, the conduction edges of insulators other than silica lay 0.5 eV too low on silicon, on average, and 0.5 eV too high on germanium. Barriers for holes were 0.7 eV too high on average, and Al₂O₃'s and HfO₂'s on silicon 0.9 to 2.3 eV too high. Nine of the alloy channels weren't compared, SiGe among them. The channel's gap, which the barrier for electrons subtracts, is unchecked, as are the density, the permittivity and the bonds.", "properties": {}}, "caveats": ["The potential feels no long-range field, and it sets where the ions near the interface end up, and so the interface's dipole. Melting eight pairs again in r²SCAN moved their mean barriers by up to 0.7 eV, and the standard errors leave that out.", "A stack has a gap if r²SCAN gives it over 0.3 eV at its one k-point. The others are averaged in, and the mean is unsound if they are the majority.", "By our own rule, a cell is partly crystallised if its cations' strongest Bragg peak is over half a perfect crystal's. Glassy ones have 0.15 to 0.4 of it, and some lie between.", "The hybrid's gaps of these glasses can miss those of real films by about 2 eV either way. Silica's is 9.9 eV against a measured 8.9 (Afanas'ev and Stesmans, 2000)."], "against_photoemission": "This very pair wasn't compared. In the check's Al₂O₃ on InAs, the insulator's conduction edge over the channel's valence edge is 0.26 eV above one group's measured value, and the barrier for holes is 0.80 eV above what follows from that group's gap of the insulator. This design may miss by another amount.", "this_stack": {"electron_barrier_ev": 3.874, "hole_barrier_ev": 2.532, "r2scan_gap_at_one_k_point_ev": 1.164}, "mean_of_all_stacks": {"electron_barrier_ev": 3.629, "hole_barrier_ev": 2.777, "percent_with_a_gap": 100.0}, "partly_crystallised": false, "strongest_bragg_peak_of_the_cations": 0.214, "mean_atom_of_the_channel_faces": {"bonds_to_insulator_anions": 2.375, "bonds_to_insulator_cations": 0.438, "bonds_along_the_face": 0.0, "share_with_under_four_bonds": 0.062}, "largest_force_left_ev_angstrom": 0.043, "quench_ps": 14.1, "structure_from_learned_potential": {"lattice_angstrom": [[12.219, 0.0, 0.0], [0.0, 12.219, 0.0], [0.0, 0.0, 32.552]], "sites_fractional": [["In", 0.0168, 0.0284, 0.4601], ["In", 0.2441, 0.2538, 0.46], ["In", 0.9885, 0.5333, 0.4738], ["In", 0.259, 0.7459, 0.4795], ["In", 0.5314, 0.0607, 0.4671], ["In", 0.7591, 0.2836, 0.4737], ["In", 0.5145, 0.5228, 0.4668], ["In", 0.7451, 0.7575, 0.4713], ["As", 0.1172, 0.3957, 0.4246], ["As", 0.3779, 0.1308, 0.4179], ["As", 0.1368, 0.8747, 0.4265], ["As", 0.3711, 0.631, 0.4216], ["As", 0.6322, 0.3883, 0.4217], ["As", 0.8657, 0.1409, 0.4242], ["As", 0.6295, 0.8959, 0.4261], ["As", 0.8707, 0.6428, 0.4217], ["In", 0.0041, 0.2594, 0.377], ["In", 0.2519, 0.9977, 0.3748], ["In", 0.0083, 0.7581, 0.3761], ["In", 0.2504, 0.5015, 0.3753], ["In", 0.5067, 0.2579, 0.3742], ["In", 0.7548, 0.0053, 0.375], ["In", 0.5029, 0.7575, 0.3773], ["In", 0.7569, 0.5082, 0.374], ["As", 0.125, 0.125, 0.3284], ["As", 0.375, 0.375, 0.3284], ["As", 0.125, 0.625, 0.3284], ["As", 0.375, 0.875, 0.3284], ["As", 0.625, 0.125, 0.3284], ["As", 0.875, 0.375, 0.3284], ["As", 0.625, 0.625, 0.3284], ["As", 0.875, 0.875, 0.3284], ["In", 0.0, 0.0, 0.2815], ["In", 0.25, 0.25, 0.2815], ["In", 0.0, 0.5, 0.2815], ["In", 0.25, 0.75, 0.2815], ["In", 0.5, 0.0, 0.2815], ["In", 0.75, 0.25, 0.2815], ["In", 0.5, 0.5, 0.2815], ["In", 0.75, 0.75, 0.2815], ["As", 0.125, 0.375, 0.2346], ["As", 0.375, 0.125, 0.2346], ["As", 0.125, 0.875, 0.2346], ["As", 0.375, 0.625, 0.2346], ["As", 0.625, 0.375, 0.2346], ["As", 0.875, 0.125, 0.2346], ["As", 0.625, 0.875, 0.2346], ["As", 0.875, 0.625, 0.2346], ["In", 0.0, 0.25, 0.1877], ["In", 0.25, 0.0, 0.1877], ["In", 0.0, 0.75, 0.1877], ["In", 0.25, 0.5, 0.1877], ["In", 0.5, 0.25, 0.1877], ["In", 0.75, 0.0, 0.1877], ["In", 0.5, 0.75, 0.1877], ["In", 0.75, 0.5, 0.1877], ["As", 0.125, 0.125, 0.1408], ["As", 0.375, 0.375, 0.1408], ["As", 0.125, 0.625, 0.1408], ["As", 0.375, 0.875, 0.1408], ["As", 0.625, 0.125, 0.1408], ["As", 0.875, 0.375, 0.1408], ["As", 0.625, 0.625, 0.1408], ["As", 0.875, 0.875, 0.1408], ["In", 0.992, 0.011, 0.0937], ["In", 0.2578, 0.2332, 0.0942], ["In", 0.9934, 0.5096, 0.0964], ["In", 0.2459, 0.7562, 0.0931], ["In", 0.4981, 0.9975, 0.0934], ["In", 0.7472, 0.2533, 0.0949], ["In", 0.5084, 0.4969, 0.0955], ["In", 0.7464, 0.7543, 0.0918], ["As", 0.1147, 0.3647, 0.058], ["As", 0.3683, 0.1034, 0.0415], ["As", 0.1292, 0.8974, 0.0446], ["As", 0.3874, 0.6317, 0.0519], ["As", 0.6404, 0.3869, 0.0468], ["As", 0.8585, 0.1262, 0.0452], ["As", 0.6176, 0.8798, 0.043], ["As", 0.8814, 0.6343, 0.0459], ["In", 0.9744, 0.2761, 0.0082], ["In", 0.268, 0.9509, 0.9823], ["In", 0.9806, 0.7946, 0.0036], ["In", 0.2746, 0.467, 0.0258], ["In", 0.4948, 0.2587, 0.0135], ["In", 0.6973, 0.0425, 0.9964], ["In", 0.5243, 0.7209, 0.9975], ["In", 0.7777, 0.5033, 0.9932], ["O", 0.3909, 0.6276, 0.5192], ["Hf", 0.7487, 0.5251, 0.8566], ["Hf", 0.4205, 0.7948, 0.9064], ["Al", 0.133, 0.4489, 0.8832], ["O", 0.8307, 0.0431, 0.6637], ["O", 0.4608, 0.5472, 0.6971], ["O", 0.8742, 0.578, 0.5319], ["Hf", 0.3484, 0.6406, 0.6652], ["O", 0.6705, 0.0513, 0.7209], ["O", 0.8545, 0.6503, 0.7225], ["Hf", 0.3989, 0.3922, 0.7054], ["Hf", 0.1394, 0.2151, 0.7367], ["O", 0.0712, 0.942, 0.6996], ["Al", 0.1495, 0.6461, 0.5484], ["O", 0.4988, 0.4393, 0.5257], ["O", 0.6589, 0.7609, 0.7394], ["O", 0.0486, 0.1515, 0.6905], ["O", 0.1075, 0.4901, 0.831], ["O", 0.5058, 0.2437, 0.571], ["O", 0.1505, 0.2106, 0.5764], ["Al", 0.5568, 0.1512, 0.8206], ["Al", 0.4163, 0.901, 0.6579], ["O", 0.9746, 0.7252, 0.8655], ["O", 0.726, 0.6775, 0.5946], ["O", 0.8211, 0.4792, 0.6114], ["O", 0.6048, 0.6635, 0.4888], ["O", 0.8654, 0.8215, 0.7801], ["O", 0.3023, 0.9177, 0.7514], ["Al", 0.8187, 0.5514, 0.7607], ["O", 0.4623, 0.3433, 0.9134], ["Hf", 0.5843, 0.7326, 0.6177], ["O", 0.0352, 0.6601, 0.5795], ["Hf", 0.1324, 0.451, 0.6922], ["Al", 0.2118, 0.971, 0.7137], ["O", 0.2724, 0.9804, 0.8332], ["Al", 0.3542, 0.4298, 0.9409], ["O", 0.8047, 0.6192, 0.809], ["Al", 0.7565, 0.1172, 0.7533], ["Hf", 0.9635, 0.6647, 0.9204], ["Al", 0.4794, 0.2944, 0.5208], ["O", 0.7311, 0.3172, 0.9037], ["Al", 0.8907, 0.3462, 0.7153], ["O", 0.2797, 0.7006, 0.7184], ["O", 0.4046, 0.5676, 0.93], ["Al", 0.7976, 0.7792, 0.7348], ["O", 0.1226, 0.7853, 0.761], ["Hf", 0.4244, 0.9309, 0.5458], ["O", 0.3445, 0.2873, 0.5071], ["O", 0.8889, 0.8786, 0.5929], ["O", 0.4587, 0.4786, 0.8454], ["O", 0.1591, 0.3008, 0.6474], ["Hf", 0.3845, 0.5149, 0.5641], ["O", 0.6475, 0.6376, 0.6662], ["O", 0.8831, 0.4444, 0.8662], ["O", 0.2507, 0.3336, 0.7235], ["O", 0.8885, 0.2823, 0.6601], ["O", 0.0789, 0.1009, 0.8546], ["O", 0.5445, 0.0305, 0.5325], ["Al", 0.2815, 0.7738, 0.767], ["O", 0.4817, 0.6879, 0.863], ["Hf", 0.1574, 0.1345, 0.6369], ["O", 0.0347, 0.3413, 0.722], ["Hf", 0.5933, 0.2406, 0.914], ["O", 0.4769, 0.0506, 0.7988], ["O", 0.3798, 0.3664, 0.9901], ["O", 0.1376, 0.0503, 0.7617], ["O", 0.0464, 0.3327, 0.8789], ["O", 0.0863, 0.7183, 0.9615], ["O", 0.8795, 0.867, 0.7048], ["O", 0.8878, 0.8014, 0.9476], ["O", 0.0056, 0.9934, 0.5255], ["Hf", 0.1544, 0.3752, 0.5929], ["Al", 0.4918, 0.5573, 0.8877], ["O", 0.2643, 0.4072, 0.8968], ["Hf", 0.8463, 0.7803, 0.8397], ["O", 0.2245, 0.6806, 0.6266], ["O", 0.4158, 0.8349, 0.4951], ["O", 0.6827, 0.4155, 0.8144], ["O", 0.7445, 0.2933, 0.542], ["O", 0.998, 0.9873, 0.9407], ["Hf", 0.5887, 0.6191, 0.7279], ["Al", 0.0633, 0.6674, 0.6344], ["Hf", 0.6574, 0.1484, 0.5574], ["O", 0.2742, 0.9058, 0.6686], ["O", 0.4415, 0.2683, 0.6656], ["Al", 0.5327, 0.4263, 0.8009], ["O", 0.4939, 0.3826, 0.7513], ["O", 0.6503, 0.1265, 0.6166], ["O", 0.5031, 0.2864, 0.8227], ["O", 0.5336, 0.7896, 0.5605], ["O", 0.5845, 0.132, 0.8731], ["Al", 0.8749, 0.9482, 0.5451], ["Al", 0.1374, 0.6687, 0.7299], ["O", 0.2962, 0.0157, 0.5278], ["O", 0.3389, 0.7953, 0.9655], ["O", 0.1201, 0.6345, 0.4958], ["O", 0.4605, 0.7661, 0.6656], ["O", 0.8823, 0.4226, 0.7728], ["Hf", 0.8709, 0.7101, 0.5719], ["O", 0.5653, 0.7564, 0.9355], ["O", 0.2815, 0.4871, 0.6707], ["Hf", 0.9162, 0.0747, 0.8374], ["Al", 0.8685, 0.9366, 0.9252], ["Al", 0.4313, 0.6649, 0.8135], ["Hf", 0.2208, 0.8458, 0.6079], ["O", 0.5861, 0.2138, 0.495], ["O", 0.8931, 0.3908, 0.4917], ["O", 0.035, 0.2377, 0.9515], ["O", 0.6861, 0.1761, 0.7961], ["O", 0.2252, 0.0374, 0.9275], ["O", 0.9065, 0.149, 0.895], ["O", 0.7779, 0.0508, 0.5416], ["Al", 0.3177, 0.0407, 0.8824], ["O", 0.2139, 0.5189, 0.5622], ["O", 0.8256, 0.583, 0.9339], ["O", 0.0219, 0.9438, 0.815], ["O", 0.0807, 0.6203, 0.6856], ["Hf", 0.8507, 0.4204, 0.5508], ["O", 0.7022, 0.5101, 0.7331], ["Al", 0.4967, 0.7253, 0.515], ["Hf", 0.9885, 0.9214, 0.7541], ["O", 0.8367, 0.8161, 0.5217], ["O", 0.1477, 0.5327, 0.7496], ["O", 0.6295, 0.5412, 0.9002], ["Hf", 0.663, 0.0218, 0.6622], ["Hf", 0.8938, 0.3116, 0.9097], ["O", 0.98, 0.3605, 0.5804], ["O", 0.4483, 0.604, 0.6087], ["O", 0.2922, 0.6374, 0.7984], ["Al", 0.408, 0.2589, 0.6091], ["O", 0.8775, 0.0506, 0.7731], ["O", 0.1736, 0.9985, 0.5966], ["Al", 0.1444, 0.0222, 0.8156], ["Hf", 0.3645, 0.3254, 0.854], ["O", 0.4797, 0.0232, 0.6736], ["O", 0.3856, 0.8961, 0.6041], ["O", 0.1303, 0.1428, 0.4847], ["O", 0.0957, 0.5652, 0.9109], ["O", 0.2578, 0.1103, 0.6971], ["O", 0.8744, 0.3731, 0.9695], ["Al", 0.384, 0.9495, 0.7963], ["O", 0.8522, 0.9359, 0.8679], ["O", 0.8767, 0.2459, 0.8242], ["O", 0.8015, 0.254, 0.7403], ["Al", 0.9311, 0.4041, 0.6339], ["O", 0.3223, 0.177, 0.8698], ["O", 0.744, 0.705, 0.8784], ["O", 0.0913, 0.254, 0.7927], ["Al", 0.387, 0.1311, 0.6722], ["O", 0.4047, 0.8038, 0.7978], ["O", 0.2745, 0.7298, 0.8916], ["O", 0.2227, 0.775, 0.5489], ["O", 0.0759, 0.8176, 0.6348], ["O", 0.4186, 0.9487, 0.8963], ["Al", 0.6837, 0.6607, 0.9283], ["O", 0.6587, 0.6209, 0.9814], ["O", 0.5257, 0.5864, 0.7846], ["O", 0.0025, 0.0708, 0.6239], ["Al", 0.2192, 0.5116, 0.7967], ["Hf", 0.1511, 0.0749, 0.5409], ["O", 0.893, 0.4671, 0.6852], ["O", 0.7532, 0.9961, 0.943], ["Hf", 0.9502, 0.9144, 0.6503], ["Hf", 0.0705, 0.1109, 0.9175], ["O", 0.237, 0.5062, 0.9669], ["O", 0.3297, 0.1424, 0.6222], ["O", 0.2886, 0.3915, 0.807], ["Al", 0.9268, 0.1474, 0.6599], ["O", 0.9099, 0.6928, 0.6379], ["Hf", 0.999, 0.3643, 0.8177], ["O", 0.5957, 0.1723, 0.9711], ["O", 0.3312, 0.3728, 0.5942], ["Hf", 0.802, 0.5914, 0.6615], ["Al", 0.7667, 0.3033, 0.7932], ["O", 0.0639, 0.4774, 0.6333], ["Hf", 0.227, 0.6535, 0.9404], ["O", 0.6343, 0.8765, 0.6382]]}, "structure_after_r2scan": {"lattice_angstrom": [[12.219, 0.0, 0.0], [0.0, 12.219, 0.0], [0.0, 0.0, 32.552]], "sites_fractional": [["In", 0.0129, 0.0197, 0.4595], ["In", 0.2407, 0.2442, 0.4599], ["In", 0.9812, 0.5228, 0.4739], ["In", 0.2558, 0.7337, 0.4794], ["In", 0.5248, 0.0471, 0.4667], ["In", 0.7545, 0.2693, 0.473], ["In", 0.5082, 0.5099, 0.4672], ["In", 0.7411, 0.744, 0.4704], ["As", 0.1145, 0.3886, 0.4252], ["As", 0.3751, 0.123, 0.4172], ["As", 0.1345, 0.867, 0.4266], ["As", 0.3687, 0.6233, 0.421], ["As", 0.6295, 0.3799, 0.4216], ["As", 0.864, 0.1331, 0.4232], ["As", 0.6264, 0.887, 0.4261], ["As", 0.8693, 0.6348, 0.4206], ["In", 0.0017, 0.2555, 0.3772], ["In", 0.2469, 0.9924, 0.375], ["In", 0.0052, 0.7544, 0.3763], ["In", 0.2458, 0.4965, 0.3755], ["In", 0.5024, 0.2533, 0.3747], ["In", 0.7501, 0.9996, 0.3752], ["In", 0.4994, 0.753, 0.3778], ["In", 0.7521, 0.503, 0.3744], ["As", 0.125, 0.125, 0.3284], ["As", 0.375, 0.375, 0.3284], ["As", 0.125, 0.625, 0.3284], ["As", 0.375, 0.875, 0.3284], ["As", 0.625, 0.125, 0.3284], ["As", 0.875, 0.375, 0.3284], ["As", 0.625, 0.625, 0.3284], ["As", 0.875, 0.875, 0.3284], ["In", 0.0, 0.0, 0.2815], ["In", 0.25, 0.25, 0.2815], ["In", 0.0, 0.5, 0.2815], ["In", 0.25, 0.75, 0.2815], ["In", 0.5, 0.0, 0.2815], ["In", 0.75, 0.25, 0.2815], ["In", 0.5, 0.5, 0.2815], ["In", 0.75, 0.75, 0.2815], ["As", 0.125, 0.375, 0.2346], ["As", 0.375, 0.125, 0.2346], ["As", 0.125, 0.875, 0.2346], ["As", 0.375, 0.625, 0.2346], ["As", 0.625, 0.375, 0.2346], ["As", 0.875, 0.125, 0.2346], ["As", 0.625, 0.875, 0.2346], ["As", 0.875, 0.625, 0.2346], ["In", 0.0, 0.25, 0.1877], ["In", 0.25, 0.0, 0.1877], ["In", 0.0, 0.75, 0.1877], ["In", 0.25, 0.5, 0.1877], ["In", 0.5, 0.25, 0.1877], ["In", 0.75, 0.0, 0.1877], ["In", 0.5, 0.75, 0.1877], ["In", 0.75, 0.5, 0.1877], ["As", 0.125, 0.125, 0.1408], ["As", 0.375, 0.375, 0.1408], ["As", 0.125, 0.625, 0.1408], ["As", 0.375, 0.875, 0.1408], ["As", 0.625, 0.125, 0.1408], ["As", 0.875, 0.375, 0.1408], ["As", 0.625, 0.625, 0.1408], ["As", 0.875, 0.875, 0.1408], ["In", 0.9943, 0.008, 0.0929], ["In", 0.26, 0.2305, 0.094], ["In", 0.9953, 0.5075, 0.0954], ["In", 0.2485, 0.7529, 0.0926], ["In", 0.4983, 0.9961, 0.0924], ["In", 0.7491, 0.2508, 0.0943], ["In", 0.5105, 0.495, 0.0945], ["In", 0.7493, 0.7503, 0.091], ["As", 0.1154, 0.3601, 0.0575], ["As", 0.3633, 0.0963, 0.0408], ["As", 0.1306, 0.8906, 0.0431], ["As", 0.3874, 0.6272, 0.0501], ["As", 0.6398, 0.3809, 0.0454], ["As", 0.8588, 0.1204, 0.0446], ["As", 0.6178, 0.8728, 0.0426], ["As", 0.8815, 0.6282, 0.0439], ["In", 0.9784, 0.268, 0.0072], ["In", 0.2624, 0.9326, 0.9787], ["In", 0.9825, 0.7877, 0.0005], ["In", 0.2768, 0.4597, 0.0246], ["In", 0.4947, 0.2481, 0.0134], ["In", 0.6987, 0.0335, 0.9958], ["In", 0.5287, 0.7115, 0.9964], ["In", 0.7792, 0.4924, 0.9912], ["O", 0.392, 0.6073, 0.5178], ["Hf", 0.7466, 0.5081, 0.8555], ["Hf", 0.4177, 0.7773, 0.9042], ["Al", 0.1281, 0.431, 0.8821], ["O", 0.8272, 0.0223, 0.6616], ["O", 0.4566, 0.5254, 0.6956], ["O", 0.8714, 0.5612, 0.5296], ["Hf", 0.3454, 0.6186, 0.6637], ["O", 0.667, 0.0321, 0.7195], ["O", 0.8481, 0.6298, 0.7208], ["Hf", 0.3949, 0.3704, 0.7045], ["Hf", 0.1345, 0.1948, 0.7352], ["O", 0.0657, 0.9212, 0.6979], ["Al", 0.148, 0.6261, 0.5472], ["O", 0.5021, 0.4228, 0.5254], ["O", 0.6527, 0.7388, 0.7378], ["O", 0.0451, 0.1306, 0.6886], ["O", 0.103, 0.4707, 0.8298], ["O", 0.504, 0.2252, 0.5698], ["O", 0.1494, 0.1912, 0.5744], ["Al", 0.5529, 0.1326, 0.8199], ["Al", 0.4114, 0.8801, 0.6571], ["O", 0.97, 0.7066, 0.864], ["O", 0.7254, 0.6585, 0.5942], ["O", 0.8202, 0.4611, 0.609], ["O", 0.6028, 0.6492, 0.4875], ["O", 0.8589, 0.8025, 0.7785], ["O", 0.2986, 0.8978, 0.7496], ["Al", 0.815, 0.5314, 0.7594], ["O", 0.4573, 0.3255, 0.9127], ["Hf", 0.5823, 0.7118, 0.6173], ["O", 0.0331, 0.6399, 0.578], ["Hf", 0.1287, 0.4308, 0.691], ["Al", 0.2061, 0.9506, 0.7125], ["O", 0.2686, 0.9609, 0.8309], ["Al", 0.3506, 0.4142, 0.9398], ["O", 0.8028, 0.5998, 0.8077], ["Al", 0.7514, 0.0989, 0.752], ["Hf", 0.9619, 0.6497, 0.9191], ["Al", 0.4792, 0.279, 0.5201], ["O", 0.7281, 0.2978, 0.905], ["Al", 0.8862, 0.3257, 0.713], ["O", 0.2764, 0.6797, 0.7169], ["O", 0.401, 0.5514, 0.9282], ["Al", 0.7909, 0.7587, 0.7335], ["O", 0.119, 0.765, 0.7593], ["Hf", 0.4231, 0.914, 0.5454], ["O", 0.344, 0.2794, 0.506], ["O", 0.8876, 0.8596, 0.5909], ["O", 0.4561, 0.46, 0.8446], ["O", 0.1563, 0.28, 0.6458], ["Hf", 0.3827, 0.4942, 0.5629], ["O", 0.6443, 0.6138, 0.6649], ["O", 0.878, 0.4236, 0.865], ["O", 0.2466, 0.3119, 0.7221], ["O", 0.8862, 0.2612, 0.6574], ["O", 0.0754, 0.0789, 0.8529], ["O", 0.5425, 0.0136, 0.5315], ["Al", 0.2776, 0.754, 0.7655], ["O", 0.4803, 0.6699, 0.8612], ["Hf", 0.1545, 0.1143, 0.6353], ["O", 0.03, 0.3203, 0.7196], ["Hf", 0.5886, 0.2236, 0.9131], ["O", 0.475, 0.0301, 0.7982], ["O", 0.381, 0.3571, 0.9898], ["O", 0.1323, 0.0289, 0.7599], ["O", 0.0429, 0.3133, 0.8778], ["O", 0.0859, 0.7068, 0.9593], ["O", 0.8724, 0.8459, 0.7032], ["O", 0.8843, 0.7864, 0.9457], ["O", 0.0033, 0.9764, 0.5235], ["Hf", 0.1527, 0.3549, 0.5915], ["Al", 0.4892, 0.5401, 0.8863], ["O", 0.2597, 0.3904, 0.8959], ["Hf", 0.8424, 0.7635, 0.8382], ["O", 0.2211, 0.6597, 0.6247], ["O", 0.4146, 0.818, 0.4947], ["O", 0.6793, 0.3972, 0.8139], ["O", 0.7421, 0.2764, 0.5411], ["O", 0.9958, 0.9698, 0.9401], ["Hf", 0.5854, 0.5955, 0.7265], ["Al", 0.0621, 0.6482, 0.6329], ["Hf", 0.6562, 0.1304, 0.5564], ["O", 0.2692, 0.8855, 0.6672], ["O", 0.4387, 0.2472, 0.6646], ["Al", 0.529, 0.4072, 0.7998], ["O", 0.4897, 0.362, 0.7503], ["O", 0.6469, 0.1056, 0.6151], ["O", 0.4988, 0.2677, 0.8219], ["O", 0.5321, 0.7718, 0.5602], ["O", 0.5821, 0.1142, 0.8724], ["Al", 0.8732, 0.9306, 0.5436], ["Al", 0.1341, 0.6482, 0.7284], ["O", 0.2958, 0.9981, 0.5254], ["O", 0.333, 0.7781, 0.9627], ["O", 0.1175, 0.6193, 0.4944], ["O", 0.4568, 0.7456, 0.6642], ["O", 0.8798, 0.4031, 0.7712], ["Hf", 0.8695, 0.6928, 0.5706], ["O", 0.5625, 0.7412, 0.9338], ["O", 0.2775, 0.4656, 0.6691], ["Hf", 0.9129, 0.0567, 0.8359], ["Al", 0.8655, 0.9216, 0.9237], ["Al", 0.4272, 0.6457, 0.8121], ["Hf", 0.2178, 0.8264, 0.6068], ["O", 0.5838, 0.1982, 0.4935], ["O", 0.8893, 0.3756, 0.4894], ["O", 0.0325, 0.2196, 0.9508], ["O", 0.681, 0.1587, 0.7946], ["O", 0.2218, 0.0199, 0.9248], ["O", 0.9052, 0.1315, 0.8934], ["O", 0.7766, 0.0338, 0.5395], ["Al", 0.3133, 0.0225, 0.8796], ["O", 0.212, 0.4984, 0.5599], ["O", 0.8234, 0.5671, 0.9314], ["O", 0.0163, 0.9229, 0.813], ["O", 0.0771, 0.6005, 0.6841], ["Hf", 0.849, 0.4023, 0.5493], ["O", 0.6974, 0.4866, 0.7337], ["Al", 0.4948, 0.7083, 0.5149], ["Hf", 0.9821, 0.9015, 0.7524], ["O", 0.8347, 0.7992, 0.5202], ["O", 0.1436, 0.5124, 0.7482], ["O", 0.6266, 0.5248, 0.8993], ["Hf", 0.659, 0.001, 0.6611], ["Hf", 0.8907, 0.294, 0.9093], ["O", 0.979, 0.342, 0.5777], ["O", 0.4451, 0.5832, 0.6076], ["O", 0.2883, 0.6182, 0.7969], ["Al", 0.4061, 0.2389, 0.6082], ["O", 0.8721, 0.0318, 0.7719], ["O", 0.172, 0.9787, 0.5943], ["Al", 0.1393, 0.9996, 0.8138], ["Hf", 0.3599, 0.308, 0.8531], ["O", 0.476, 0.0019, 0.672], ["O", 0.3827, 0.8778, 0.6032], ["O", 0.1284, 0.131, 0.4838], ["O", 0.0917, 0.5479, 0.9097], ["O", 0.2537, 0.0894, 0.6952], ["O", 0.876, 0.3609, 0.9684], ["Al", 0.381, 0.9295, 0.7943], ["O", 0.8494, 0.9185, 0.8669], ["O", 0.8719, 0.2272, 0.8227], ["O", 0.7972, 0.2351, 0.7387], ["Al", 0.9285, 0.3838, 0.6319], ["O", 0.3178, 0.1584, 0.8673], ["O", 0.7392, 0.6891, 0.8763], ["O", 0.0849, 0.2334, 0.7909], ["Al", 0.3835, 0.11, 0.6707], ["O", 0.4017, 0.7842, 0.7959], ["O", 0.2731, 0.7105, 0.8888], ["O", 0.2207, 0.7557, 0.5474], ["O", 0.0735, 0.7984, 0.6327], ["O", 0.4138, 0.9309, 0.8939], ["Al", 0.681, 0.6456, 0.9263], ["O", 0.6599, 0.6102, 0.9799], ["O", 0.5202, 0.5657, 0.7831], ["O", 0.0001, 0.0493, 0.6221], ["Al", 0.2145, 0.4928, 0.7955], ["Hf", 0.1503, 0.056, 0.5393], ["O", 0.8874, 0.4464, 0.6829], ["O", 0.7525, 0.9843, 0.9425], ["Hf", 0.9464, 0.8926, 0.6493], ["Hf", 0.0668, 0.0939, 0.9159], ["O", 0.2336, 0.4906, 0.9658], ["O", 0.3279, 0.1219, 0.6205], ["O", 0.2854, 0.3738, 0.8058], ["Al", 0.9239, 0.1259, 0.6579], ["O", 0.9085, 0.6755, 0.6363], ["Hf", 0.9945, 0.3442, 0.8163], ["O", 0.5931, 0.1595, 0.9707], ["O", 0.3298, 0.3528, 0.5932], ["Hf", 0.8, 0.5728, 0.6591], ["Al", 0.7625, 0.2855, 0.7918], ["O", 0.0608, 0.4566, 0.6319], ["Hf", 0.2253, 0.6374, 0.9383], ["O", 0.6352, 0.8542, 0.6379]]}, "definitions": "The barrier for holes is the channel's valence edge less the insulator's, and that for electrons is the insulator's conduction edge less the channel's. By our own rule, the glass's valence edge passes over one filled level for every 20 anions, which in oxides usually puts it 0.2 to 0.7 eV under the highest, and with nitrogen can put it further. Its conduction edge passes over up to as many empty levels that are spread over fewer than ten atoms.", "run_times": ["r²SCAN and HSE06 on the channel's crystal in our DFT code (8 atoms): 52 s on 16 vCPUs (AMD EPYC).", "melt, quench and vibrations of the glass with PET-MAD, 6 runs (110 atoms): 1,183 to 3,055 s each on 4 vCPUs (AMD EPYC, Intel Xeon).", "r²SCAN relaxation of the glass in our DFT code, 6 runs (110 atoms): 103 to 421 s each on 16 vCPUs (AMD EPYC, Intel Xeon).", "levels of the glass in our DFT code, once with HSE06 and twice with dielectric-dependent PBE0, 6 runs (110 atoms): 289 to 497 s each on 16 vCPUs (AMD EPYC).", "melt and quench of the insulator on the channel with PET-MAD, 10 runs (265 atoms): 637 to 1,677 s each on 16 vCPUs (AMD EPYC, Intel Xeon).", "r²SCAN relaxation of the stack in our DFT code, 10 runs (265 atoms): 443 to 1,024 s each on 16 vCPUs (AMD EPYC, Intel Xeon)."]}